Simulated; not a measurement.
{"film": "amorphous In–Ga–Zn oxide (In:Ga:Zn = 1:3:2)", "defect": "an oxygen vacancy", "method": "Plane-wave PAW DFT in VASP 6.6.1, with the potentials In_d, Ga_d_GW, Zn, O and H, at 450 eV, in a periodic amorphous cell of about 72 metal atoms, made self-consistent at the one k-point (¼, ¼, ¼). Each run begins with a rough one in PBEsol, which in a charged cell gives a BRMIX warning, as it starts from neutral atoms. Every run is a single point at a structure that r²SCAN relaxed in our DFT code, in a cell that a learned potential had quenched. A defect's structure is a minimum from a search about one site. It needn't be the lowest there, nor its charge the stable one. The cell has one defect for about 100 O, and a uniform background cancels any charge. Its O are matched to the perfect film's by the least movement, which also names any vacant site, and a distance from the defect is from the nearest of that site and its H. r²SCAN and LAK are meta-GGAs, and HSE06 is a screened hybrid. A shift is a core electron's binding energy, as XPS sees it, less its element's mean in the perfect cell. An initial-state shift has no hole, and is that of the depth of r²SCAN's 1s level, for the metals too. A shift with the hole comes from the cost in total energy of taking an electron from one atom's O 1s, In 3d, Ga 2p or Zn 2p shell and out of the cell, while the valence electrons relax, without spin, and the atoms and the other core electrons are held. That cost less the 1s level's depth is set against its mean over eight O, or two atoms of that metal, drawn at random from the perfect cell, and the difference is added to the initial-state shift. A defect's cell is aligned with the perfect one on the levels of the half of the atoms that lie furthest from the defect. The atoms described are any hydroxyl's O, the nearest metal to any H on metal and, where electrons are trapped, the nearby metal or pair of metals whose spheres gain most s electrons in r²SCAN. Beside an H, those must also match the metals that hold the electrons in our DFT code. If that leaves no O or no metal, the most changed one is added, which is that within 4 Å whose 1s level the defect moves most, up or down. In, Ga and Zn count as bonded to O within 2.65, 2.35 and 2.5 Å, and to H within 2.45, 2.2 and 2.25, and H to O within 1.3.", "film's_making": "The film is modelled by 8 cubic, periodic and stoichiometric cells of 168 atoms, with no surface and no hydrogen of their own. A learned potential cooled each from a melt, at 10 K/ps from 1,900 to 700 K, at no pressure. r²SCAN relaxed the cells to zero pressure, though a cube keeps a shear stress of about 1 GPa, and aged them: it put a vacancy (neutral, and +2) or a proton at each O, or a hydride beside each metal atom, relaxed, undid that and relaxed again, and kept any form that was over 0.04 eV lower with no O–O or metal–metal bond. A wider search can still find lower ones. A sputtered or ALD film isn't made so, and its structure may differ.", "known_errors": "An initial-state shift can have the wrong sign beside a defect: in our first 450 or so defects, r²SCAN's hole added 0.4 to 1.0 eV at a hydroxyl, and took 0.3 to 1.0 eV from a metal with trapped electrons, 0.2 ± 0.1 from a hydride's metal and 0.1 ± 0.2 from an O beside a vacancy. Beside a charged defect that was alone, with no free carriers, the shifts would be roughly 0.2 eV higher for each positive charge and lower for each negative one, which can be 100% of them, and that isn't added. The few drawn atoms leave the zero of the shifts with a hole unsure by about 0.04 eV, or 8% of a shift of 0.5 eV. In five defects' cells, a cutoff of 600 eV or four k-points moved r²SCAN's shifts by at most 0.01 eV, or 2% of their mean size. Between gases, such shifts were within about 5% of those of PySCF with all electrons, though each metal had only two or three gases. No larger cell was tried, and no second code has repeated a film.", "lab_check": "Against hydroxyls' measured O 1s shifts in eight crystalline hydroxides and oxyhydroxides, r²SCAN's were 14% (0.16 eV) off on average, mostly too small, which passes our bar of 25%. LAK's and HSE06's were 12% off. In amorphous InGaZnO₄, ZnGa₂O₄ and ZnAl₂O₄, seven separations of O 1s from a metal's line, less the same in that metal's own oxide, were 92% (0.23 eV) off in r²SCAN, which misses that bar, though the sources themselves scatter by 0.1 to 0.3 eV. The shifts of metal–metal bonds in GaSe and InSe had the right sign and were 33% too small, but are too few for a test. No shift at a vacancy or a hydride was checked.", "series": "XPS shifts: oxygen vacancies in amorphous In–Ga–Zn oxide (In:Ga:Zn = 1:3:2)", "cell": {"name": "cell 3, site 119", "atoms_with_no_defect": "In12 Ga36 Zn24 O96", "side_Å": 12.78, "film's_density_g/cm³": 5.48}, "charge": "0", "metals_about_the_vacant_site_in_the_perfect_film": "InGaZn", "atoms_within_4_Å_of_the_defect_or_described_below,_by_their_numbers_in_this_cell,_xyz_in_Å": "the vacant site: 0.00 0.00 0.00; Zn 69: -0.05 -0.12 -1.51; Ga 46: 0.96 -1.17 0.56; In 7: -1.78 1.54 0.75; O 107: -2.56 -0.19 -0.20; O 127: 1.53 1.41 -1.69; O 142: 1.21 -0.89 2.48; O 150: 2.66 -1.12 -0.56; Ga 44: 2.89 0.77 -0.60; Ga 14: -2.39 -1.97 0.28; O 145: -0.36 3.04 0.60; O 134: -1.49 0.57 -2.68; O 132: -0.93 1.36 2.67; O 113: 0.94 -3.00 0.54; Zn 66: -0.66 -0.73 3.08; O 146: -1.70 -1.95 1.95; O 137: 2.88 1.17 1.18; O 162: 0.91 -0.99 -3.05; Zn 57: 0.69 3.14 -1.05; Ga 38: -3.15 0.64 -1.77; O 165: -2.70 2.36 -1.25; Zn 50: 1.89 0.92 3.30; Zn 56: 2.43 -2.03 -2.30; O 136: -1.72 -3.43 -0.76", "atoms": [{"line": "O 1s of atom 107", "is": "the most changed O within 4 Å", "neighbours_(and_how_many_O_each_metal_has)": "Ga at 1.85 Å (4 O), Ga at 1.88 Å (4 O), In at 2.12 Å (5 O)", "from_the_defect_Å": 2.57, "in_the_perfect_film": "Ga at 1.84 Å (4 O), Ga at 1.88 Å (5 O), In at 2.15 Å (6 O)", "moved_from_there_Å": 0.17, "initial-state_shift_in_r²SCAN_eV": 0.65, "of_which_the_change_from_the_perfect_film_eV": 0.38, "shift_with_the_hole_eV": {"r²SCAN": 0.6, "LAK": 0.62, "HSE06": 0.65}}, {"line": "Ga 2p of atom 46", "is": "a metal with a share of the trapped electrons", "neighbours": "O at 1.84, 1.96 and 2.03 Å; nearest metal Zn at 2.53 Å", "from_the_defect_Å": 1.61, "in_the_perfect_film": "O at 1.84, 1.84, 1.89 and 1.95 Å; nearest metal Ga at 2.93 Å", "moved_from_there_Å": 0.4, "s_electrons_gained_in_r²SCAN": 0.13, "initial-state_shift_in_r²SCAN_eV": 0.14, "of_which_the_change_from_the_perfect_film_eV": -0.04, "shift_with_the_hole_eV": {"r²SCAN": -0.43, "LAK": -0.44, "HSE06": -0.48}}], "other_atoms_within_4_Å": {"columns": "the atom (and its neighbours), its distance from the defect in Å, its initial-state shift in r²SCAN, and the change in that from the perfect film, in eV", "rows": ["Zn 69 (3 O) 1.51 0.93 0.27", "In 7 (5 O, was 6 O) 2.47 0.42 0.36", "O 127 (GaZn3, was GaZn2) 2.69 0.45 0.17", "O 142 (InGaZn2) 2.90 0.23 -0.22", "O 150 (Ga2Zn2) 2.94 0.32 -0.27", "Ga 44 (4 O) 3.05 -0.14 -0.09", "Ga 14 (4 O) 3.11 0.28 0.12", "O 145 (InGaZn) 3.12 0.10 0.17", "O 134 (Ga2Zn) 3.12 -0.21 0.06", "O 132 (InGa2Zn) 3.14 0.22 0.13", "O 113 (In2Ga) 3.19 -0.54 -0.06", "Zn 66 (5 O) 3.24 -0.11 -0.05", "O 146 (GaZn2) 3.24 -0.17 0.02", "O 137 (Ga2Zn, was Ga2) 3.32 -0.58 -0.15", "O 162 (GaZn3) 3.34 -0.16 -0.30", "Zn 57 (4 O) 3.38 -0.17 -0.07", "Ga 38 (4 O, was 5 O) 3.67 0.19 0.23", "O 165 (In2GaZn) 3.80 0.32 0.19", "Zn 50 (5 O, was 4 O) 3.91 -0.33 -0.04", "Zn 56 (4 O) 3.91 0.15 -0.07", "O 136 (In2Ga2) 3.92 0.40 -0.02"]}, "initial-state_shifts_in_r²SCAN_of_the_cell's_95_O": {"mean_change_from_the_perfect_film_of_the_13_within_4_Å_eV": 0.01, "greatest_eV": {"here": 0.88, "at_the_same_sites_in_the_perfect_film": 0.83}, "number_over_+0.8_eV": {"here": 2, "at_the_same_sites_in_the_perfect_film": 1}}, "mean_seconds_for_one_hole_on_16_vCPUs,_with_the_last_two_starting_from_r²SCAN's_orbitals": {"the start in PBEsol": 215, "r²SCAN": 420, "LAK": 375, "HSE06": 2598}, "run_times": ["r²SCAN ground state, with core levels and field gradients, in VASP, 2 runs (167 to 168 atoms): 550 to 757 s each on 16 vCPUs (AMD EPYC, Intel Xeon).", "single points with a core hole in r²SCAN, then LAK, then HSE06, in VASP, 2 runs (167 atoms): 3,263 to 3,958 s each on 16 vCPUs (Intel Xeon).", "LAK ground state, with core levels and field gradients, in VASP (167 atoms): 763 s on 16 vCPUs (Intel Xeon).", "HSE06 ground state, with core levels and field gradients, in VASP (167 atoms): 4,747 s on 16 vCPUs (AMD EPYC)."]}